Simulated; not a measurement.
{"formula": "La2IrPt3As4", "space_group": "P-4m2", "property": "relaxed structure and formation energy", "method": {"name": "r²SCAN", "program": "our DFT code", "known_error": "On compounds other than oxides and halides in our tests, it missed measured formation enthalpies by 0.06 eV per atom and volumes by 1.6% on average. Its competing phases and elements may have used any of our builds. Put on one zero, their energies agreed within 0.13 meV per atom in nine of ten, but about one magnetic run in fifty ended in another state."}, "notes": ["A learned potential took the relaxation's first steps, and DFT finished it. No distortion of lower symmetry was looked for, except any that an order of spins or orbitals brings, so the crystal may be unstable against one.", "The values with spin–orbit coupling rest on a further run, with no atom moved and the spins started along c. All the others leave it out. In our tests on six compounds, our DFT code and VASP differed by 0.01 eV per atom on average in the coupling's effect on the formation energy.", "The hull is built from a list of measured and predicted phases of these elements, in the same method. Most of those were relaxed by a learned potential and then loosely by DFT, which in a few left the potential's cell as it was.", "In our tests the cohesive energies of 22 transition metals missed by 0.4 eV per atom on average, and a compound carries its elements' errors in proportion.", "The states at the Fermi level are averaged over about 0.1 eV.", "A label such as Pt1 counts that element's sites, in the structure's order.", "The formation energy is relative to double hcp La, fcc Ir, fcc Pt and black As (not its usual form).", "Our list of phases has no other structure of this formula, so none was compared."], "caution": "Some of these results are doubtful; see the notes after them.", "structure": {"cell": {"a": 4.447, "c": 9.885}, "sites": [["La", "2g", 0, 0.5, 0.2485], ["Ir", "1a", 0, 0, 0], ["Pt", "1b", 0.5, 0.5, 0], ["Pt", "2g", 0, 0.5, 0.619], ["As", "1c", 0.5, 0.5, 0.5], ["As", "1d", 0, 0, 0.5], ["As", "2g", 0, 0.5, 0.8707]], "relaxed_in": "r²SCAN", "before_relaxation": {"source": "a calculated one from the Alexandria database", "space_group": "P-4m2", "cell": {"a": 4.454, "c": 10.028}, "sites": [["La", "2g", 0, 0.5, 0.248], ["Ir", "1a", 0, 0, 0], ["Pt", "1b", 0.5, 0.5, 0], ["Pt", "2g", 0, 0.5, 0.6212], ["As", "1c", 0.5, 0.5, 0.5], ["As", "1d", 0, 0, 0.5], ["As", "2g", 0, 0.5, 0.8704]]}}, "values": {"formation_energy_eV_per_atom": -0.953, "energy_above_hull_meV_per_atom": 135, "cohesive_energy_eV_per_atom": 5.3, "band_gap_eV": 0.0, "states_at_fermi_level_per_eV_per_atom": 0.31, "unenhanced_sommerfeld_coefficient_mJ_per_K2_per_mol_of_atoms": 0.72, "density_g_per_cm3": 11.51, "volume_Å3_per_atom": 19.55, "magnetic_order": "ferromagnetic", "kind_of_order_is_decided_in_this_method": false, "net_moment_μB_per_formula_unit": 0.42, "formation_energy_with_spin_orbit_eV_per_atom": -0.935, "band_gap_with_spin_orbit_eV": 0.0, "states_at_fermi_level_with_spin_orbit_per_eV_per_atom": 0.31, "dimensions_of_bonding": 3, "is_polar": false, "nearest_neighbours_Å": {"Pt–As": 2.49, "Ir–As": 2.57, "La–Ir": 3.31}, "neighbours": {"La": "2 Ir at 3.31 Å, 6 Pt (2 at 3.31 and 4 at 3.41 Å) and 8 As (4 at 3.34 and 4 at 3.36 Å) [1 more As at 3.73 Å]", "Ir": "4 As at 2.57 Å, 4 Pt at 3.14 Å and 4 La at 3.31 Å [IrAs₄ tetrahedron, angles 104 to 120°]", "Pt1": "4 As at 2.57 Å, 4 Ir at 3.14 Å and 4 La at 3.31 Å [PtAs₄ tetrahedron, angles 104 to 120°]", "Pt2": "5 As (1 at 2.49 and 4 at 2.52 Å) and 4 La at 3.41 Å [distorted PtAs₅ square pyramid]", "As1 and As2": "4 Pt at 2.52 Å and 4 La at 3.34 Å", "As3": "3 Pt (1 at 2.49 and 2 at 2.57 Å), 2 Ir at 2.57 Å and 4 La at 3.36 Å"}, "shortest_distances_of_other_pairs_Å": {"Pt–Pt": 3.93}, "lowest_mixture_of_other_formulas": [{"formula": "LaPtAs", "space_group": "P6_3/mmc", "share_of_atoms": 0.508, "formation_energy_eV_per_atom": -1.473, "structure_is_by_analogy": true}, {"formula": "IrAs2", "space_group": "P2_1/c", "share_of_atoms": 0.3, "formation_energy_eV_per_atom": -0.555, "structure_is_from": "the Materials Project"}, {"formula": "La2Pt8As", "space_group": "Amm2", "share_of_atoms": 0.169, "formation_energy_eV_per_atom": -0.944, "structure_is_by_analogy": true}, {"formula": "PtAs2", "space_group": "Pa-3", "share_of_atoms": 0.023, "formation_energy_eV_per_atom": -0.592, "structure_is_from": "the Materials Project"}], "energy_above_that_mixture_meV_per_atom": 135}, "notes_on_the_results": {"notes": ["Through its 8 As, La shares faces with 4 La and 5 Pt, edges with 4 La, 2 Ir and 2 Pt, and corners with 4 La, 4 Ir and 8 Pt. Through its 4 As, Ir shares edges with 4 La and 4 Pt, and corners with 8 La, 4 Ir (Ir–As–Ir 120°) and 4 Pt. Through its 4 As, Pt1 shares edges with 4 La and 4 Ir, and corners with 8 La and 8 Pt (Pt–As–Pt 120°). Through its 5 As, Pt2 shares faces with 5 La, edges with 4 Pt, and corners with 4 La, 2 Ir and 6 Pt (Pt–As–Pt 120 to 124°).", "The magnetic order is undecided, since the lowest states are too close to rank with confidence. DFT often gives a metal weak moments that the real one lacks, so this one's may not be real."]}, "run_times": {"relaxation_and_ground_state": ["The learned potential PET-MAD, first guess at the structure, which DFT may not use (10 atoms): 10 s on 4 vCPUs (AMD EPYC).", "Our DFT code, r²SCAN single point, 9 runs (10 atoms): from 22 s (192 k-points, light settings) to 67 s (256 k-points, spin-polarised, light settings) on 4 vCPUs (Intel Xeon), summing to 6.7 min.", "Our DFT code, r²SCAN single point, 9 runs (spin-polarised): from 13 s (20 atoms, 98 k-points, light settings) to 95 s (40 atoms, 48 k-points, light settings) on 16 vCPUs, summing to 4.8 min.", "Our DFT code, r²SCAN relaxation (10 atoms, 192 k-points, 5 steps): 25 s on 4 vCPUs (Intel Xeon).", "Our DFT code, r²SCAN relaxation, 4 runs (4 steps): from 14 s (10 atoms, 196 k-points, spin-polarised) to 2.2 min (20 atoms, 256 k-points, spin-polarised) on 16 vCPUs, summing to 3.3 min.", "Our DFT code, r²SCAN single point (20 atoms, 100 k-points, spin-polarised, light settings): 2.1 min on 16 vCPUs (Intel Xeon).", "Our DFT code, r²SCAN single point with band energies (10 atoms, 512 k-points, bands at 126 k-points, spin-polarised): 28 s on 16 vCPUs (AMD EPYC).", "Our DFT code, r²SCAN single point with density of states (10 atoms, 147 k-points, 1,176-point k-mesh for the density of states, spin-polarised): 27 s on 16 vCPUs (AMD EPYC).", "Our DFT code, r²SCAN+SOC single point with density of states (10 atoms, 147 k-points, 1,176-point k-mesh for the density of states): 99 s on 16 vCPUs (Intel Xeon).", "Together these used 3.9 vCPU-hours."]}}